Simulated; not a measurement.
{"formula": "BaAg2BiSb", "space_group": "P4/nmm", "property": "electric field gradients and quadrupole couplings", "method": {"name": "r²SCAN+rVV10", "program": "dft", "known_error": "In our tests on 74 crystals, 83 quadrupole couplings of various elements lay typically 10% from the measured ones, and within 25% four times in five, though small ones can be far off."}, "notes": ["The gradients are for atoms at rest. Vzz is the tensor's principal value of largest size. A coupling is the size of eQVzz/h, for the isotope's tabulated quadrupole moment Q (Stone, IAEA, INDC(NDS)-0833, 2021, and for Bi arXiv:2503.19488). A site's number counts its element's sites in the structure's order. The gradients are calculated with harder PAW data than usual, which can change the gradients at elements other than Bi by about a tenth.", "Spin–orbit coupling is left out, which can move the gradients at and beside Bi and Sb. In our tests it moved some heavy elements' by next to nothing, and Bi's in Bi₂Se₃ by over half."], "caution": "Some of these results are doubtful; see the notes after them.", "structure": {"origin_choice": 2, "cell": {"a": 4.825, "c": 11.917}, "sites": [["Ba", "2c", 0.25, 0.25, 0.2332], ["Ag", "2a", 0.75, 0.25, 0], ["Ag", "2c", 0.25, 0.25, 0.6448], ["Bi", "2b", 0.75, 0.25, 0.5], ["Sb", "2c", 0.25, 0.25, 0.8713]], "relaxed_in": "r²SCAN+rVV10", "starting_structure": "a calculated one from the Open Quantum Materials Database"}, "values": {"sites": {"Ba": {"Vzz_1e21_V_per_m2": 3.35, "asymmetry": 0.0, "isotope": "137Ba", "quadrupole_coupling_size_MHz": 19.1, "highest_NQR_line_MHz": 9.56}, "Ag1": {"Vzz_1e21_V_per_m2": -0.95, "asymmetry": 0.0}, "Ag2": {"Vzz_1e21_V_per_m2": -7.86, "asymmetry": 0.0}, "Bi": {"Vzz_1e21_V_per_m2": -61.1, "asymmetry": 0.0, "Vzz_axis": "along c", "isotope": "209Bi", "quadrupole_coupling_size_MHz": 624, "highest_NQR_line_MHz": 104}, "Sb": {"Vzz_1e21_V_per_m2": 4.49, "asymmetry": 0.0, "isotope": "121Sb", "quadrupole_coupling_size_MHz": 58.9, "highest_NQR_line_MHz": 17.7}}}, "ground_state": {"method": "r²SCAN+rVV10", "program": "dft", "energy_above_hull_meV_per_atom": 0, "magnetic_order": "none"}, "notes_on_the_results": {"notes": ["By Löwdin's projections, Bi's p orbital along the axis of Vzz holds 1.38 electrons, and the two across it 1.06 each on average. These counts move charge from anions to cations, so they compare only between sites with like neighbours, and to about 0.03 electron. In our tests such counts followed large changes of a gradient, but not always those of about 10%.", "At Ba, Ag1, Ag2 and Sb, a coarser mesh of k-points may change the gradient by up to a quarter, or by 0.04 × 10²¹ V/m² where it is small."]}, "run_times": {"this_property": ["r²SCAN+rVV10 single point with electric field gradients, 2 runs (10 atoms, 800 eV cutoff): 34 s (1,440 k-points) and 43 s (726 k-points) on 16 vCPUs (AMD EPYC).", "r²SCAN+rVV10 single point (10 atoms, 300 k-points): 36 s on 4 vCPUs (AMD EPYC).", "Together these used 23 vCPU-minutes."]}}